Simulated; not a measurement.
{"formula": "Mg6PdZn", "space_group": "I4/mmm", "property": "plasma frequency and Fermi velocity", "method": {"name": "r²SCAN", "program": "The DFT code and BoltzTraP2 26.3.1", "known_error": "In our tests on 28 metals, its plasma frequencies missed the measured ones by 13% in the median and were mostly too high, most of all in the magnets Fe and FeSn, at 1.7 and 2.6 times the measured."}, "notes": ["BoltzTraP2 interpolated the bands from 840 irreducible k-points. The sums over the Fermi surface are at 300 K, without spin–orbit coupling. The plasma frequency is Drude's, unscreened. All electrons are taken to have one mean free path λ, which isn't calculated. Correlations that make electrons heavier are left out."], "structure": {"cell": {"a": 4.605, "c": 14.546}, "sites": [["Mg", "4e", 0, 0, 0.2474], ["Mg", "8g", 0, 0.5, 0.1057], ["Pd", "2a", 0, 0, 0], ["Zn", "2b", 0, 0, 0.5]], "relaxed_in": "r²SCAN", "starting_structure": "a calculated one from the Alexandria database"}, "values": {"plasma_frequency_eV": 6.82, "rms_fermi_velocity_1e5_m_per_s": 10.3, "resistivity_times_mean_free_path_1e-16_ohm_m2": 11.6, "lowest_plasma_frequency_eV": 6.1, "highest_plasma_frequency_eV": 7.16, "resistivity_times_mean_free_path_along_best_axis_1e-16_ohm_m2": 10.8, "resistivity_times_mean_free_path_along_worst_axis_1e-16_ohm_m2": 13.6}, "ground_state": {"method": "r²SCAN", "program": "dft", "energy_above_hull_meV_per_atom": 36, "magnetic_order": "none"}, "notes_on_the_results": {"notes": ["The plasma frequency is 7.16 eV in the ab plane and 6.10 along c, with a root mean square of 6.82. On their own k-mesh, these sums have 0.32 states per eV and atom at the Fermi level.", "The resistivity times λ is 10.8 × 10⁻¹⁶ Ω m² in the ab plane and 13.6 along c, with a harmonic mean of 11.6."]}, "run_times": {"this_property": ["r²SCAN single point with band energies, 2 runs (8 atoms, 288 k-points): 10 s (bands at 60 k-points) and 17 s (bands at 153 k-points) on 4 vCPUs (AMD EPYC).", "r²SCAN single point with band energies, 5 runs (8 atoms, 288 k-points): from 6 s (bands at 320 k-points) to 12 s (bands at 840 k-points) on 16 vCPUs (AMD EPYC), summing to 45 s.", "BoltzTraP2, band interpolation and Boltzmann transport, 4 runs (8 atoms, 5 bands): from 7 s (153 irreducible k-points) to 12 s (840 irreducible k-points) on 4 vCPUs (AMD EPYC), summing to 37 s.", "Together these used 16 vCPU-minutes."]}}